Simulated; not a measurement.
{"formula": "SrSiO3", "space_group": "C2/c", "property": "relaxed structure and ground state", "method": {"name": "BEEF-vdW", "program": "VASP 6.6.1", "in_general": "The crystal is relaxed with density functional theory in VASP, a plane-wave PAW code, using BEEF-vdW, a nonlocal van der Waals functional that was trained on molecules, solids and surfaces, with spin. DFT starts from a learned potential's guess (PET-MAD or PET-OMat) where that lies near the starting structure, and from the starting structure too where the guess goes far. A few collinear magnetic orders are tried wherever a moment survives, and the relaxation keeps the starting symmetry unless such an order lowers it. All this is at 0 K, for perfectly ordered crystals, without zero-point energy, spin–orbit coupling or a Hubbard U. VASP gives the energies, forces and stresses, and our own optimiser moves the atoms and the cell, with the stress corrected for the finite cutoff."}, "structure": {"cell": {"a": 12.511, "b": 7.25, "c": 11.037, "beta": 111.59}, "sites": [["Sr", "4c", 0.25, 0.25, 0], ["Sr", "8f", 0.0874, 0.2389, 0.4991], ["Si", "4e", 0, 0.8302, 0.25], ["Si", "8f", 0.1235, 0.4581, 0.2462], ["O", "4e", 0, 0.3691, 0.25], ["O", "8f", 0.0469, 0.0667, 0.8881], ["O", "8f", 0.1063, 0.3111, 0.748], ["O", "8f", 0.1273, 0.4079, 0.1063], ["O", "8f", 0.2213, 0.4064, 0.3838]], "relaxed_in": "BEEF-vdW", "starting_structure": "a measured one from the Crystallography Open Database", "before_relaxation": {"space_group": "C2/c", "cell": {"a": 12.333, "b": 7.146, "c": 10.885, "beta": 111.57}, "sites": [["Sr", "4c", 0.25, 0.25, 0], ["Sr", "8f", 0.0873, 0.2396, 0.4992], ["Si", "4e", 0, 0.8319, 0.25], ["Si", "8f", 0.1241, 0.4574, 0.246], ["O", "4e", 0, 0.369, 0.25], ["O", "8f", 0.0468, 0.0658, 0.8888], ["O", "8f", 0.1072, 0.3097, 0.7495], ["O", "8f", 0.1272, 0.4067, 0.1045], ["O", "8f", 0.222, 0.4059, 0.3832]]}}, "values": {"volume_Å3_per_atom": 15.51, "density_g_per_cm3": 3.5, "formation_energy_eV_per_atom": -3.069, "band_gap_eV": 4.76, "least_direct_gap_eV": 4.82, "magnetic_order": "none"}, "measured": ["Measured at 293 K: a = 12.333 Å, b = 7.146 Å, c = 10.885 Å and β = 111.57° (Nishi, Acta Crystallographica C, 1997; COD 2006166). The relaxed volume is 4.3% larger. In the measured cell, the relaxed fractional coordinates put every atom within 0.03 Å of its measured place."], "notes_on_the_results": {"notes": ["Relaxed SrSiO₃: space group C2/c, 30 atoms in the primitive cell, 15.51 Å³ per atom, 3.50 g/cm³", "Neighbours: Sr1 and Sr2 have 8 O at 2.49 to 2.79 Å. Si1 and Si2 have 4 O at 1.60 to 1.69 Å [SiO₄ tetrahedron, angles 105 to 125°]. O1 and O3 have 2 Si at 1.69 Å (135° apart) and 2 Sr at 2.72 to 2.74 Å. O2, O4 and O5 have 1 Si at 1.60 Å and 3 Sr at 2.49 to 2.79 Å. The shortest Si–Si distance is 3.12 Å and Sr–Si 3.37 Å.", "Formation energy: −3.069 eV per atom, from fcc Sr (space group Fm-3m), Si (space group Fd-3m) and O₂ molecules.", "Magnetism: no moments survive from a start with parallel spins.", "Band gap (BEEF-vdW): 4.76 eV, indirect, from a point near k = (0, 0, 0.33) to Γ. At their nearest, the two edges' k-points lie 0.20 Å⁻¹ apart. The least direct gap is 4.82 eV, at Γ. Here k is in the reciprocal axes of the conventional cell."]}, "run_times": {"this_calculation": ["VASP, BEEF-vdW single point, 2 runs (30 atoms): 3.6 min (15 k-points, spin-polarised, light settings) and 5.3 min (48 k-points) on 32 vCPUs.", "The learned potential PET-OMat, finite-difference Hessian to precondition DFT's relaxation (30 atoms): 14 s on 4 vCPUs (AMD EPYC).", "VASP, BEEF-vdW relaxation (30 atoms, 15 k-points, 3 steps): 3.3 min on 32 vCPUs (Intel Xeon).", "VASP, BEEF-vdW single point with band energies (30 atoms, 24 k-points, bands at 79 k-points): 6.4 min on 32 vCPUs (Intel Xeon).", "Together these used 9.9 vCPU-hours."]}}